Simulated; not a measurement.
{"molecule": "RuMe(CO)2", "what": "The cross section and rate for the ionisation of dicarbonyl(methyl)ruthenium by electrons, with its polarisability, in the gas", "formula": "C3H3O2Ru", "ligands": {"Me": "methyl", "CO": "carbonyl"}, "about": "Each species is calculated as one molecule in vacuum, in its lowest form found. Molecules are chosen to fill series, and some have never been made.", "series": ["The ions of MMe(CO)2, in the gas", "The ions of Ru(CO)2X, in the gas", "The ions of RuMe(CO)ₙ, in the gas"], "method": {"structure": "The lowest form found of the neutral, a doublet, from starts that the learned potential OrbMol-v2 proposed. It was relaxed in ωB97X-D3(BJ), in PySCF.", "cross_section": "The binary-encounter-Bethe (BEB) model of Kim and Rudd (Phys. Rev. A 50, 3954), a formula with no fitted constant, on the binding and kinetic energies of Hartree–Fock orbitals from PySCF 2.15.1. Those are in def2-TZVP. The level with the largest share (97%) of the orbital that ωB97X-D3(BJ)'s ion lacks is moved to ωB97M-V's vertical ionisation energy, as is any that lies above that, and the others keep Hartree–Fock's energies, which are often too deep. The rates depend strongly on those levels, so they're rougher than the peak. It's the total over all the ions that a collision gives, but leaves out excitation followed by autoionisation. Orbitals of like energies are listed together. Atoms beyond Ne have that basis uncontracted, and SBKJC core potentials, after Huo and Kim (Chem. Phys. Lett. 319, 576). Ionisation from those cores is left out.", "on_G₀W₀'s_levels": "The same sum, on ωB97X-D3(BJ)'s orbitals in that basis, with their binding energies from PySCF's G₀W₀ (density-fitted, by analytic continuation), and with no level moved. Each estimates a band of the photoelectron spectrum, without spin–orbit coupling, though beyond about 20 eV a real band often breaks up into satellites. Levels that DFT puts deeper than 40 eV only keep DFT's energies, and are marked so. A level's make-up is Löwdin's, in the free atoms' orbitals. Each spin has levels of its own, which only roughly stand for the ion's multiplets.", "dipole_and_polarisability": "ωB97M-V without its VV10 term, in PySCF, with all electrons in x2c-TZVPPall and diffuse functions. The polarisability is the electronic part alone, from the dipole in small static fields."}, "checks_against_measurements": ["On 1 measured peak cross section of a transition metal's compound, BEB on Hartree–Fock's levels is off by 0.30 Å² (2.0%), but that is too few to judge. BEB on G₀W₀'s levels is off by 9.7%.", "The rates, and the cross sections away from the peak, aren't checked.", "On 23 measured first photoelectron bands of transition metals' compounds (mostly closed shells), G₀W₀ is off by a mean of 0.25 eV (2.6%) and at most 0.7 eV, which passes the limit of 5% that was set beforehand. Their deeper levels aren't checked.", "On 16 measured polarisabilities (of hydrides, halides, three metallocenes and OsO4), ωB97M-V is off by a mean of 0.31 Å³ (3.6%), which passes the limit of 6% that was set beforehand, as do its trends. It had no case like this one, so this counts as unchecked."], "vertical_ionisation_energy_eV": {"ωB97M-V": 8.64, "PBE0-D3(BJ)": 8.72, "r²SCAN-D4": 8.8, "B2GP-PLYP-D3(BJ)": 8.88, "CCSD(T)": 8.74}, "Hartree–Fock_orbitals_[binding_eV,kinetic_eV,electrons]": [[9.7, 36.9, 1], [10.0, 39.1, 1], [10.1, 61.4, 1, "moved to the ionisation energy"], [10.4, 53.6, 1], [10.8, 62.7, 2], [11.3, 60.6, 3], [14.2, 27.2, 3], [14.3, 29.9, 1], [17.2, 53.0, 4], [17.7, 52.3, 6], [18.1, 50.2, 2], [21.8, 68.7, 3], [22.2, 68.2, 1], [24.1, 33.1, 2], [41.0, 77.5, 4], [58.1, 60.5, 1], [59.3, 59.2, 2], [61.1, 59.5, 3], [86.4, 37.1, 1], [88.2, 37.0, 1], [307.8, 436.1, 6], [562.0, 794.4, 4]], "BEB_cross_section_Å²": {"10 eV": 0.104, "12 eV": 0.702, "15 eV": 1.96, "20 eV": 4.44, "30 eV": 8.62, "50 eV": 12.3, "70 eV": 13.4, "100 eV": 13.4, "200 eV": 11.1, "500 eV": 6.82, "1000 eV": 4.21}, "its_peak": {"eV": 84, "Å²": 13.5}, "BEB_rate_coefficient_for_Maxwellian_electrons_m³_per_s": {"kT = 2 eV": {"value": 3.6e-16, "with_the_methods'_highest_and_lowest_ionisation_energies": [3.4e-16, 3.6e-16]}, "kT = 3 eV": {"value": 2.7e-15, "with_the_methods'_highest_and_lowest_ionisation_energies": [2.6e-15, 2.7e-15]}, "kT = 5 eV": {"value": 1.7e-14, "with_the_methods'_highest_and_lowest_ionisation_energies": [1.7e-14, 1.7e-14]}, "kT = 10 eV": {"value": 8.8e-14, "with_the_methods'_highest_and_lowest_ionisation_energies": [8.7e-14, 8.8e-14]}}, "on_G₀W₀'s_levels": {"G₀W₀_levels_[binding_eV,kinetic_eV,electrons,make-up]": [[8.6, 61.6, 1, "80% Ru 4d"], [8.9, 46.6, 1, "44% Ru 4d, 36% C 2p"], [9.2, 62.9, 2, "82% Ru 4d"], [9.4, 51.5, 1, "44% Ru 4d, 33% C 2p"], [9.5, 47.1, 1, "44% C 2p, 38% Ru 4d"], [9.7, 61.8, 2, "74% Ru 4d"], [9.8, 51.7, 1, "50% Ru 4d, 32% C 2p"], [13.5, 27.9, 4, "54% C 2p, 35% H 1s"], [15.5, 54.2, 8, "47% O 2p, 26% C 2p"], [16.0, 51.7, 4, "60% O 2p, 32% C 2p"], [18.8, 67.5, 4, "45% O 2p, 24% C 2s"], [21.3, 34.0, 2, "51% C 2s, 41% H 1s"], [34.6, 78.6, 4, "57% O 2s"], [52.8, 60.1, 3, "98% Ru 4p", "DFT's"], [53.6, 60.0, 3, "98% Ru 4p", "DFT's"], [76.6, 37.4, 2, "95% Ru 4s", "DFT's"], [281.5, 435.4, 6, "99% C 1s", "DFT's"], [525.0, 793.7, 4, "100% O 1s", "DFT's"]], "BEB_cross_section_Å²": {"10 eV": 0.339, "12 eV": 1.34, "15 eV": 2.91, "20 eV": 6.15, "30 eV": 10.9, "50 eV": 14.9, "70 eV": 15.9, "100 eV": 15.7, "200 eV": 12.9, "500 eV": 7.83, "1000 eV": 4.8}, "its_peak": {"eV": 80, "Å²": 16.0}, "BEB_rate_coefficient_for_Maxwellian_electrons_m³_per_s": {"kT = 2 eV": 6.2e-16, "kT = 3 eV": 4.2e-15, "kT = 5 eV": 2.4e-14, "kT = 10 eV": 1.1e-13}, "agreement": "Its first level, at 8.65 eV, is within 1% of ωB97M-V's vertical ionisation energy without its spin–orbit shift. Its peak is 18% above that on Hartree–Fock's levels, and its rate at kT = 3 eV is 56% above theirs."}, "in_ωB97M-V": {"dipole_moment_D": 2.04, "mean_polarisability_Å³": 12.2}, "atoms_in_ωB97X-D3(BJ)_Å": "Ru 0.000 0.000 0.000; C 1.031 -0.813 -1.617; H 1.514 -0.094 -2.286; H 1.766 -1.586 -1.373; H 0.223 -1.303 -2.195; C -1.141 0.674 1.423; O -1.779 1.084 2.274; C 1.484 0.717 0.759; O 2.431 1.161 1.222", "run_times": ["ωB97X-D3(BJ) relaxations of a neutral species, with its vibrations, and its single points in four functionals and with spin–orbit coupling, and its ions at that structure, its Hartree–Fock orbitals and its dipole in small fields, in PySCF (9 atoms): 1,143 s on 8 vCPUs (AMD EPYC).", "ωB97X-D3(BJ) single points of a neutral and its cation, with the neutral's Hartree–Fock orbitals and G0W0 levels, in PySCF (9 atoms): 114 s on 4 vCPUs (Intel Xeon)."]}